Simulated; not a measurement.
{"formula": "LaSc5Ru6", "space_group": "Immm", "property": "optical response and colour of a metal", "method": {"name": "r²SCAN", "program": "dft", "known_error": "In our tests on 21 metals, its reflectance near 633 nm missed the measured one by 4 percentage points in the median, but by 19 to 28 in copper, TiN and AuAl₂, and in an earlier test by 38 in VN."}, "notes": ["The spectrum is that of independent particles, without local fields or spin–orbit coupling. The free electrons' damping isn't calculated, but taken as 0.1 eV. The transitions between bands are smeared by 0.1 eV, and their lifetimes, which would smooth peaks and dips, are left out.", "A reflectance is a flat surface's at normal incidence, and the colour is that of its mirror reflection in daylight. They and ε are means over polarisations. The film is free-standing and has that mean ε, and the sunlight is AM1.5G. The sphere is far smaller than the wavelength, and a value for a range is a mean over photon energy. The dip is the lowest clear local minimum from 390 to 750 nm, and its place is only rough.", "r²SCAN misplaces the f levels of La, so the transitions from or to them are unreliable.", "The lowest plasmon is taken as the first energy at which ε₁ rises through zero with an ε₂ under 2, or under 5 if that zero is sharp. The strongest peak of energy loss can lie far higher. Over 8 eV ε₁ often grazes zero, so the plasmon can be many eV wide, and another zero could have counted. Its energy hasn't been tested against measurement."], "structure": {"cell": {"a": 4.574, "b": 6.486, "c": 13.773}, "sites": [["La", "2a", 0, 0, 0], ["Sc", "2d", 0.5, 0, 0.5], ["Sc", "4i", 0, 0, 0.3344], ["Sc", "4j", 0.5, 0, 0.1748], ["Ru", "4h", 0, 0.248, 0.5], ["Ru", "8l", 0, 0.2516, 0.1678]], "relaxed_in": "r²SCAN", "starting_structure": "a calculated one from the Alexandria database"}, "values": {"unscreened_plasma_energy_of_free_electrons_eV": 4.26, "least_unscreened_plasma_energy_over_polarisations_eV": 3.38, "polarisation_of_plasmon_and_onset": "along b", "lowest_plasmon_eV": 11.61, "interband_onset_eV": null, "reflectance_percent": {"450 nm": 42, "550 nm": 47, "633 nm": 47, "650 nm": 47}, "permittivity_at_633_nm": {"ε1": 1.9, "ε2": 15}, "dip_in_reflectance": {"wavelength_nm": 440, "reflectance_percent": 41}, "interband_ε2": {"0.5 eV": 97, "0.75 eV": 77, "1 eV": 41, "1.25 eV": 25, "1.5 eV": 16, "2 eV": 16, "3 eV": 14, "5 eV": 12}, "colour_CIELAB": {"L*": 74, "a*": -1, "b*": 6, "C*": 6}, "sunlight_absorbed_by_an_opaque_piece_percent": 41, "daylight_through_a_10_nm_film_percent": 29, "width_of_hyperbolic_range_eV": 0.0, "absorption_of_a_small_sphere_in_water_um2_per_um3": {"400 to 700 nm": 15, "700 to 1350 nm": 6.2}, "mean_interband_ε2_from_800_to_2500_nm": 48}, "ground_state": {"method": "r²SCAN", "program": "dft", "energy_above_hull_meV_per_atom": 38, "magnetic_order": "none"}, "notes_on_the_results": {"notes": ["The free electrons' plasma energy is 4.26 eV (4.1 along a, 5.1 along b and 3.4 along c). The plasmon is given for light polarised along b, where the crystal conducts best. That polarisation's ε₁ first rises through zero at 1.80 eV, but with an ε₂ of 14 that is too damped to count as a plasmon. The lowest zero that is sharp, or has little loss, is the plasmon at 11.61 eV.", "Up to 8 eV, the mean ε₂ of the transitions between bands has a local peak of 21 at 4.0 eV. For light polarised along b, the ε₂ of the transitions between bands is already over 1 at 0.3 eV, the lowest energy that is looked at, so no onset is given. A clear window, in which it stays under 1 just above the plasmon, is looked for only where the plasmon lies under 5 eV.", "At 633 nm, depending on the polarisation, it reflects 46% along a, 47% along b and 49% along c, a contrast of 3 points.", "The absorption of a small sphere of it in water has no strong, clear peak between 0.5 and 5 eV, but rises to 43 μm² per μm³ by 5 eV. The sphere's plasmon needs ε₁ near −3.5 and a small ε₂.", "From 4.03 eV to 4.13 eV, ε₁ is negative for one polarisation and positive for another, and that is the widest of several such stretches. But to count as hyperbolic it has to be larger in size than ε₂ in both, and no such range is 0.05 eV wide. Within that stretch it comes nearest at 4.07 eV, where ε is 0.63 + 22i along a, −0.73 + 21i along b and 0.73 + 20i along c."]}, "run_times": {"this_property": ["r²SCAN single point with independent-particle optics (12 atoms, 320 k-points, 160-point k-mesh for the optics, 211 bands, k·p interpolation between the k-points): 4.8 min on 4 vCPUs (Intel Xeon)."]}}